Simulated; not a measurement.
{"formula": "CaMn(SeO4)2", "space_group": "I-4m2", "property": "electric field gradients and quadrupole couplings", "method": {"name": "r²SCAN+U (U = 1.7 eV on Mn)", "program": "dft", "known_error": "In our tests on 74 crystals, none a known magnet or with a U, 83 quadrupole couplings lay typically 10% from the measured ones, but small ones can be far off, and in four salts with nearly degenerate d orbitals Fe's Mössbauer splittings were mostly 1.6 to 3 times too large."}, "notes": ["The gradients are for atoms at rest. Vzz is the tensor's principal value of largest size. A coupling is the size of eQVzz/h, for the isotope's tabulated quadrupole moment Q (Stone, IAEA, INDC(NDS)-0833, 2021). A site's number counts its element's sites in the structure's order.", "The gradients are those of the magnetic state, whose order, uneven filling of the orbitals or slight distortion can give a site a gradient or an asymmetry that the structure's symmetry forbids. Where it makes a site's atoms differ, the largest is given. An NQR line leaves out the hyperfine field of that order, which would split it.", "The remaining notes are on the crystal's structure and ground state.", "In our tests on oxides of divalent Mn or Ni, the gap in r²SCAN with a U was mostly too narrow, by up to 1.8 eV.", "r²SCAN+U can choose the wrong magnetic order, or give one to a crystal that really has none."], "structure": {"cell": {"a": 7.098, "c": 6.198}, "sites": [["Ca", "2a", 0, 0, 0], ["Mn", "2c", 0, 0.5, 0.25], ["Se", "2b", 0, 0, 0.5], ["Se", "2d", 0, 0.5, 0.75], ["O", "8i", 0.1825, 0, 0.6647], ["O", "8i", 0.3224, 0, 0.0802]], "relaxed_in": "r²SCAN+U (U = 1.7 eV on Mn)", "starting_structure": "a calculated one from the Alexandria database"}, "values": {"sites": {"Ca": {"Vzz_1e21_V_per_m2": -0.33, "asymmetry": 0.0, "isotope": "43Ca", "quadrupole_coupling_size_MHz": 0.323, "highest_NQR_line_MHz": 0.069}, "Mn": {"Vzz_1e21_V_per_m2": -1.47, "asymmetry": 0.0, "Vzz_axis": "along c", "isotope": "55Mn", "quadrupole_coupling_size_MHz": 11.7, "highest_NQR_line_MHz": 3.52}, "Se1": {"Vzz_1e21_V_per_m2": 0.156, "asymmetry": 0.15}, "Se2": {"Vzz_1e21_V_per_m2": -0.76, "asymmetry": 0.0}, "O1": {"Vzz_1e21_V_per_m2": 18.0, "asymmetry": 0.06, "isotope": "17O", "quadrupole_coupling_size_MHz": 11.2, "highest_NQR_line_MHz": 3.34}, "O2": {"Vzz_1e21_V_per_m2": 17.3, "asymmetry": 0.08, "isotope": "17O", "quadrupole_coupling_size_MHz": 10.7, "highest_NQR_line_MHz": 3.2}}}, "ground_state": {"method": "r²SCAN+U", "program": "dft", "energy_above_hull_meV_per_atom": 65, "magnetic_order": "antiferromagnetic"}, "notes_on_the_results": {"notes": ["By Löwdin's projections, Mn's d orbitals hold 5.15 electrons, and dxy + dx²−y² − (dxz + dyz)/2 − dz² is −0.02, with z along the axis of Vzz. These counts move charge from anions to cations, so they compare only between sites with like neighbours, and to about 0.03 electron. A positive imbalance makes Vzz more positive, but uneven p orbitals, which aren't counted, often outweigh it."]}, "run_times": {"this_property": ["r²SCAN+U single point with electric field gradients (24 atoms, 128 k-points, spin-polarised): 88 s on 16 vCPUs (Intel Xeon).", "r²SCAN+U single point (24 atoms, 128 k-points, spin-polarised): 52 s on 16 vCPUs (AMD EPYC).", "Together these used 37 vCPU-minutes."]}}